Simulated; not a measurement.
{"formula": "RbKUBr6", "space_group": "P-31c", "property": "band gap", "method": {"name": "HSE06, without phonons or spin–orbit coupling", "program": "dft", "known_error": "We have no test on such magnets, and in our tests on four magnetic dioxides of actinides HSE06 missed the measured gap by 0.3 eV on average."}, "notes": ["Spin–orbit coupling, which is left out, splits a partly filled f shell, and may change this gap markedly.", "The remaining notes are on the crystal's structure and ground state.", "The ground state's moments on uranium are the spins alone, without the orbital moments that spin–orbit coupling brings. The real moments on uranium, and their order, may be quite different, or they may vanish.", "r²SCAN+U can choose the wrong magnetic order, or give one to a crystal that really has none."], "caution": "Some of these results are doubtful; see the notes after them.", "values": {"band_gap_eV": 3.18, "gap_type": "direct", "valence_top_at": "M", "conduction_bottom_at": "M", "least_direct_gap_eV": 3.18, "band_gap_with_spin_orbit_eV": null, "sizes_of_the_largest_moments_within_atomic_spheres_μB": {"U": 1.94}}, "structure": {"cell": {"a": 8.057, "c": 13.664}, "sites": [["Rb", "2b", 0, 0, 0], ["K", "2c", "1/3", "2/3", 0.25], ["U", "2d", "2/3", "1/3", 0.25], ["Br", "12i", 0.0465, 0.3891, 0.6309]], "relaxed_in": "r²SCAN+U (U = 1 eV on uranium)", "starting_structure": "a calculated one from the Alexandria database"}, "ground_state": {"method": "r²SCAN+U", "program": "dft", "energy_above_hull_meV_per_atom": 27, "band_gap_eV": 1.83, "band_gap_with_spin_orbit_eV": 1.48, "magnetic_order": "ferromagnetic", "kind_of_order_is_decided_in_this_method": false}, "notes_on_the_results": {"notes": ["Both edges belong to the majority spin.", "HSE06's state is the lower of two that were found with the d or f orbitals filled differently, by 89 meV per atom.", "HSE06 with spin–orbit coupling isn't set up here for magnets. The change that the coupling makes in r²SCAN+U would leave a gap of 2.83 eV, but what it does to this partly filled shell there needn't hold in HSE06.", "The remaining notes are on the crystal's structure and ground state.", "The magnetic order is undecided, since the lowest states are too close to rank with confidence. The spins lie 8.1 Å or more apart and hardly couple, so they would be paramagnetic at all but the lowest temperatures."]}, "run_times": {"this_property": ["HSE06 single point with band energies (18 atoms, 12 k-points, bands at 2 k-points, spin-polarised): 14 min on 16 vCPUs (Intel Xeon).", "HSE06 single point with band energies (18 atoms, 12 k-points, bands at 2 k-points, spin-polarised): 5.0 min on 32 vCPUs (Intel Xeon).", "PBEsol+U single point, 2 runs (18 atoms, 2×2×2 k-mesh, spin-polarised): 32 to 45 s each on 4 vCPUs (Intel Xeon).", "PBEsol+U search for the lowest filling of the orbitals (18 atoms, 2×2×2 k-mesh, spin-polarised, light settings): 2.2 min on 4 vCPUs (Intel Xeon).", "Together these used 6.6 vCPU-hours."]}}